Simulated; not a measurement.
{"formula": "BaCuAg", "space_group": "P-6m2", "property": "orbital make-up of the electronic states", "method": {"name": "r²SCAN, with Löwdin's projections of the states", "program": "our DFT code", "known_error": "In our tests on 61 crystals, our DFT code and VASP agreed within 0.05 eV on a centre and 1 point on a share nine times in ten, but another choice of orbitals often changes a share by 10 to 60% of itself, and typically moves a centre by 0.1 eV, or by 0.3 for an early metal's d and 0.7 for a metal's p."}, "notes": ["Our DFT code projects the states on free atoms' orbitals, made orthogonal by Löwdin's method, and our own script averages over energy, so counts and shares are approximate.", "A shell's centre is the mean energy of the middle 80% of its filled states, over all its element's atoms, and its marks are the means around their 10% and 90% points. Its count includes its share of the bonds, so a formally empty shell has one too.", "Energies are from the Fermi level, and states are counted down to −12 eV, or −17 for Ba 5p. A shell may have gaps between its marks, so its centre is a mean and needn't be a level. Weight in a distant band can pull a mark far out, and the centre too.", "Densities of states are of both spins, and are converged to about 5%, except beside narrow peaks and in dips. Those at the Fermi level are averaged over about 0.1 eV, so beside a steep edge they take in its tail.", "The empty d shell of Ba is projected on for the shares, and not for the counts.", "The d shell of Ba is wide enough to take in part of the neighbours' states, so its weight at the Fermi level can be too high.", "These states are calculated without spin–orbit coupling, which would split Ba 5p."], "caution": "Some of these results are doubtful; see the notes after them.", "structure": {"cell": {"a": 4.602, "c": 4.463}, "sites": [["Ba", "1a", 0, 0, 0], ["Cu", "1d", "1/3", "2/3", 0.5], ["Ag", "1f", "2/3", "1/3", 0.5]], "relaxed_in": "r²SCAN", "starting_structure": "a calculated one from the Alexandria database"}, "values": {"filled_shells": {"Ba 5p": {"electrons_per_atom": 6.0, "centre_eV": -14.12, "lower_mark_eV": -14.3, "upper_mark_eV": -14.0}, "Cu 3d": {"electrons_per_atom": 9.9, "centre_eV": -2.67, "lower_mark_eV": -3.2, "upper_mark_eV": -2.4}, "Ag 4d": {"electrons_per_atom": 9.9, "centre_eV": -5.19, "lower_mark_eV": -5.5, "upper_mark_eV": -4.6}}, "states_at_the_fermi_level_per_eV_per_atom": 0.38, "mean_states_per_eV_per_atom_in_ranges_from_the_fermi_level": {"−1.5 to 0 eV": 0.31, "−0.3 to 0 eV": 0.27, "0 to 0.3 eV": 0.57, "0 to 1.5 eV": 0.88}, "shares_at_the_fermi_level_percent": {"Ba 5d": 48, "Cu 3d": 4, "Ag 4d": 2, "the rest": 46}, "states_at_the_fermi_level_per_eV_per_atom_of_its_element": {"Ba 5d": 0.55, "Cu 3d": 0.043, "Ag 4d": 0.025}}, "ground_state": {"method": "r²SCAN", "program": "our DFT code", "energy_above_hull_meV_per_atom": 54, "magnetic_order": "none"}, "notes_on_the_results": {"notes": ["Within 1.5 eV of the Fermi level the density of states, per eV and atom and averaged over about 0.1 eV, is highest (1.56) at +1.40 eV. Within 1.5 eV of the Fermi level it is lowest (0.22) at −0.30 eV.", "The rest of the states lies in shells that aren't named, such as most elements' outer s, or in no orbital, as between the atoms. At the Fermi level it is so large that the named shells are a poor description. Most metals' empty p shells aren't projected on, so their neighbours' counts and shares take in part of that weight."]}, "run_times": {"this_property": ["Our DFT code, r²SCAN single point with density of states, 2 runs (3 atoms, 648 k-points, 4,335-point k-mesh for the density of states): 27 to 29 s each on 4 vCPUs (AMD EPYC).", "Of these, the runs added for the analysis of the shells (methods run: r²SCAN) used 1.8 vCPU-minutes.", "Of these, the runs added for the analysis of the Fermi level (methods run: r²SCAN) used 1.9 vCPU-minutes.", "A calculation may also rest on runs that weren't added for it."]}}